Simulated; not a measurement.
{"material": "Mg", "space_group": "P6_3/mmc (194)", "method": "Plane-wave PAW DFT in our DFT code, on a perfect, fully ordered crystal, which may really be disordered, or stable only at another pressure or temperature. The main method, r²SCAN, relaxed it at 0 K within its space group, and searched its primitive cell for a lower electronic or magnetic state. Its Fermi surface is in r²SCAN, PBEsol, LAK (the meta-GGA of Lebeda, Aschebrock and Kümmel) and HSE06, all from that structure and any moments, with no further search. Spin–orbit coupling is left out unless it's named. The interpolated bands were cut into sheets at a row of energies, for a thermal mean at 295 K, and Chambers's formula was summed over the electrons' semiclassical orbits on them, without magnetic breakdown. Except in any section on phonons, the scattering isn't calculated. Every state is assumed to have either the same mean free path λ or the same relaxation time, whose size then cancels from the weak-field Hall coefficient. In r²SCAN, PBEsol, LAK and HSE06 the sheets are the program's coarser ones, since the run with the usual ones failed. The Hall tensors for assumed scattering in r²SCAN, PBEsol, LAK and HSE06, at 295 K, and any bands' parts of them, come instead from further runs, in which our own code summed the weak-field limit of Chambers's formula over the sheets' triangles, with no orbits. Those sheets were cut at the usual accuracy, though in r²SCAN, PBEsol and HSE06 without the program's optional refinement.", "definitions": "The Hall tensor R is that of E = (R B) × J, and is negative for electrons. Its mean is a third of its trace. The Hall density is 1/|eR|, from that mean, and counts the carriers only for a single round pocket. ρλ is the resistivity times an equal path, and its mean is that of the mean conductivity. The Hall mobility is the size of the mean R over the mean resistivity, so in an anisotropic metal it mixes directions. It's left out where the anisotropy is extreme, or puts it above the mobility for every choice of axes. The ballistic conductance is per area of the named plane. x lies along a, y in the plane of a and b, and z at right angles to both.", "tests": "Our tests, as shares of a Hall tensor's largest component (or of 0.5e-10 m³/C, if that is more), for assumed scattering: in the main method, finer meshes and sheets moved about 4,000 metals' tensors at 0 K by a median 0.3%, about one in 100 by over 10%, and the worst by 56%. Our own sum over the triangles stands in for the orbits where the usual sheets failed, where ρλ differs over tenfold between directions, or where the tensors at 0 and 295 K lie very far apart. In PBEsol, VASP with BoltzTraP2 repeated 131 cells of up to 8 atoms within a median 2.5% for equal paths and 5% for equal times, though a tenth were over about 20% off, and the worst 73%. The finer settings moved the mean transverse magnetoresistance at 100 T nm by a median 0.3% of itself and up to 20%, where it's over 0.001%. HSE06's k-mesh is twice as coarse as the others', and neither it nor the phonons' meshes were tested.", "lab_check": "Our Hall coefficients missed their lab check, which was fixed beforehand for equal paths. In 16 nonmagnetic elements at room temperature, the main method's differed from the measured ones by a median 59%, and had the wrong sign in 5 of the 14 that aren't near zero. For equal times they differed by 41%, with one of those signs wrong and another value near zero, and with the phonons' own scattering by 24% (in 15), with none wrong. Most of the measurements were taken at second hand, and one doubtful one was left out.", "series": ["Elemental metals: Hall coefficients"], "doubts": ["Some of these results are doubtful; see the notes after them."], "with_the_phonons'_scattering": {"method": "The linearised Boltzmann equation was solved at 295 K, at each functional's own 0 K lattice and without spin–orbit coupling, with harmonic phonons and their couplings from density-functional perturbation theory. It leaves out thermal expansion, anharmonicity, defects and all other scattering. The mean free path is ρλ over the resistivity, averaged over three axes.", "by_method": {"r²SCAN": {"Hall_coefficient_1e-10_m3_C": {"field along a": -0.398, "field along c": -0.318, "mean": -0.371}, "resistivity_uohm_cm": {"along a": 4.3, "along c": 3.63, "mean": 4.05}, "mean_free_path_nm": 25.8, "Hall_mobility_cm2_V_s": 9.2, "cell_lengths_A": [3.18, 3.18, 5.156]}, "PBEsol": {"Hall_coefficient_1e-10_m3_C": {"field along a": -0.67, "field along c": -1.0, "mean": -0.782}, "resistivity_uohm_cm": {"along a": 3.95, "along c": 3.35, "mean": 3.73}, "mean_free_path_nm": 25.2, "Hall_mobility_cm2_V_s": 21.0, "cell_lengths_A": [3.175, 3.175, 5.157]}, "RPBE": {"Hall_coefficient_1e-10_m3_C": {"field along a": -0.712, "field along c": -1.13, "mean": -0.85}, "resistivity_uohm_cm": {"along a": 4.31, "along c": 3.61, "mean": 4.05}, "mean_free_path_nm": 23.8, "Hall_mobility_cm2_V_s": 21.0, "cell_lengths_A": [3.23, 3.23, 5.245]}}, "the_resistivity's_lab_check": "This method passed its lab check on elemental metals. At room temperature the main method differed from the measured phonon-limited resistivities of 7 nonmagnetic cubic metals by 8% on average (6 too low), and gave no value for one hexagonal one. In the one magnet, whose scattering by spins it leaves out, it was 55% too low. It differed from less certain values for Ru by 13% on average (all too low)."}, "Hall_coefficient_at_295_K_for_assumed_scattering_1e-10_m3_C": {"r²SCAN": {"equal_mean_free_paths": {"field along a": -0.167, "field along c": 0.092, "mean": -0.08}, "equal_relaxation_times": {"field along a": 0.033, "field along c": -0.038, "mean": 0.009}}, "PBEsol": {"equal_mean_free_paths": {"field along a": -0.378, "field along c": -0.196, "mean": -0.317}, "equal_relaxation_times": {"field along a": -0.374, "field along c": -0.71, "mean": -0.486}}, "LAK": {"equal_mean_free_paths": {"field along a": -0.027, "field along c": 0.349, "mean": 0.099}, "equal_relaxation_times": {"field along a": 0.137, "field along c": -0.607, "mean": -0.111}}, "HSE06": {"equal_mean_free_paths": {"field along a": -0.217, "field along c": 0.08, "mean": -0.118}, "equal_relaxation_times": {"field along a": -0.149, "field along c": -0.872, "mean": -0.39}}}, "its_mean_for_equal_paths": {"sign": "The methods disagree on its sign.", "range_across_methods_1e-10_m3_C": 0.416, "as_percent_of_their_mean_size": 270.0, "equal_times_give_the_opposite_sign_in": ["LAK"]}, "from_that_mean": {"r²SCAN": {"sign": "as of electrons", "Hall_density_1e22_per_cm3": 77.5, "Hall_density_per_atom": 17.5, "Hall_mobility_for_each_nm_of_path_cm2_V_s": 0.0769}, "PBEsol": {"sign": "as of electrons", "Hall_density_1e22_per_cm3": 19.7, "Hall_density_per_atom": 4.44, "Hall_mobility_for_each_nm_of_path_cm2_V_s": 0.336}, "HSE06": {"sign": "as of electrons", "Hall_density_1e22_per_cm3": 52.9, "Hall_density_per_atom": 11.9, "Hall_mobility_for_each_nm_of_path_cm2_V_s": 0.116}}, "by_band_in_r²SCAN_for_equal_paths": {"about": "The bands near the Fermi level, upwards in energy, but for those with next to no part. Two that a screw axis sticks together on a face of the zone count as one.", "bands": [{"percent_of_the_conductivity": 49.8, "part_of_the_mean_Hall_coefficient_1e-10_m3_C": 3.38}, {"percent_of_the_conductivity": 50.2, "part_of_the_mean_Hall_coefficient_1e-10_m3_C": -3.46}]}, "magnetoresistance": {"about": "The rise of the resistivity in a field, in % and to no finer than 0.001, for equal paths. It depends only on the field times the path. A mean is over fields and currents along x, y and z. These values have no lab check.", "transverse_mean": {"r²SCAN": {"100 T nm": 3.0, "1000 T nm": 69.0}, "PBEsol": {"100 T nm": 3.0, "1000 T nm": 65.0}, "LAK": {"100 T nm": 3.1, "1000 T nm": 71.0}, "HSE06": {"100 T nm": 3.0, "1000 T nm": 68.0}}, "longitudinal_mean": {"r²SCAN": {"100 T nm": 1.2, "1000 T nm": 27.0}, "PBEsol": {"100 T nm": 1.3, "1000 T nm": 27.0}, "LAK": {"100 T nm": 1.2, "1000 T nm": 27.0}, "HSE06": {"100 T nm": 1.3, "1000 T nm": 27.0}}, "in_r²SCAN_at_100_T_nm": {"field along x": {"current along x": 1.6, "current along y": 3.0, "current along z": 1.5}, "field along y": {"current along x": 3.1, "current along y": 1.4, "current along z": 1.5}, "field along z": {"current along x": 4.4, "current along y": 4.4, "current along z": 0.74}}}, "Fermi_surface": {"r²SCAN": {"rho_lambda_1e-16_ohm_m2": {"along a": 10.9, "along c": 9.73, "mean": 10.5}, "mean_speed_1e5_m_s": 11.6, "ballistic_conductance_1e15_S_m2": {"(0001)": 0.711, "(10-10)": 0.686, "(11-20)": 0.697, "(10-11)": 0.709}}, "PBEsol": {"rho_lambda_1e-16_ohm_m2": {"along a": 9.74, "along c": 8.87, "mean": 9.43}, "mean_speed_1e5_m_s": 11.5, "ballistic_conductance_1e15_S_m2": {"(0001)": 0.79, "(10-10)": 0.767, "(11-20)": 0.777, "(10-11)": 0.788}}, "LAK": {"rho_lambda_1e-16_ohm_m2": {"along a": 11.7, "along c": 9.98, "mean": 11.1}, "mean_speed_1e5_m_s": 11.7, "ballistic_conductance_1e15_S_m2": {"(0001)": 0.681, "(10-10)": 0.639, "(11-20)": 0.651, "(10-11)": 0.667}}, "HSE06": {"rho_lambda_1e-16_ohm_m2": {"along a": 10.7, "along c": 9.33, "mean": 10.2}, "mean_speed_1e5_m_s": 12.6, "ballistic_conductance_1e15_S_m2": {"(0001)": 0.738, "(10-10)": 0.7, "(11-20)": 0.709, "(10-11)": 0.725}}}, "at_0_K": {"Hall_coefficient_1e-10_m3_C": {"r²SCAN": {"equal_mean_free_paths": {"field along a": -0.174, "field along c": 0.097, "mean": -0.084}, "equal_relaxation_times": {"field along a": 0.028, "field along c": 0.005, "mean": 0.02}}}, "largest_change_of_a_component_with_finer_meshes_and_sheets_in_r²SCAN": {"equal_mean_free_paths": {"1e-10_m3_C": 0.002, "percent_of_the_largest_component": 0.9}, "equal_relaxation_times": {"1e-10_m3_C": 0.002, "percent_of_the_largest_component": 6.4}}}, "copper_calculated_likewise": {"Hall_coefficient_at_295_K_1e-10_m3_C": {"with_the_phonons'_scattering": {"r²SCAN": -0.399, "PBEsol": -0.389, "RPBE": -0.477}, "equal_mean_free_paths": {"r²SCAN": -0.357, "PBEsol": -0.358, "LAK": -0.35, "HSE06": -0.375}, "equal_relaxation_times": {"r²SCAN": -0.452, "PBEsol": -0.453, "LAK": -0.444, "HSE06": -0.472}}, "transverse_magnetoresistance_at_100_T_nm_percent": {"r²SCAN": 0.027, "PBEsol": 0.027, "LAK": 0.027, "HSE06": 0.028}}, "structure_in_r²SCAN": {"conventional_cell": {"lengths_A": [3.1799, 3.1799, 5.1563], "angles_deg": [90.0, 90.0, 120.0]}, "primitive_vectors_A": [[3.1799, 0.0, 0.0], [-1.59, 2.7539, 0.0], [0.0, 0.0, 5.1563]], "fractional_sites": [["Mg", 0.3333, 0.6667, 0.25], ["Mg", 0.6667, 0.3333, 0.75]]}, "notes_on_the_results": {"doubts": ["For a field along at least one axis, the Hall coefficient's sign depends on the scattering.", "In r²SCAN its bands' parts of the mean Hall coefficient for equal paths nearly cancel, so unequal scattering could change even its sign."]}, "run_times": ["r²SCAN relaxation of the crystal, with a search for lower electronic states, in our DFT code (2 atoms): 98 s on 16 vCPUs (Intel Xeon).", "r²SCAN Fermi sheets at 295 K, with their orbits in a magnetic field, in our DFT code, in which at least one calculation stopped for want of memory: 15 s on 16 vCPUs (AMD EPYC).", "r²SCAN Fermi sheets at 295 K, with their orbits in a magnetic field, in our DFT code (2 atoms): 133 s on 16 vCPUs (Intel Xeon).", "r²SCAN Fermi sheets at 0 K, with their orbits in a magnetic field, in our DFT code, 2 runs (2 atoms): 30 to 68 s each on 16 vCPUs (AMD EPYC).", "PBEsol Fermi sheets at 295 K, with their orbits in a magnetic field, in our DFT code, in which at least one calculation stopped for want of memory: 39 s on 16 vCPUs (Intel Xeon).", "PBEsol Fermi sheets at 295 K, with their orbits in a magnetic field, in our DFT code (2 atoms): 58 s on 16 vCPUs (AMD EPYC).", "LAK Fermi sheets at 295 K, with their orbits in a magnetic field, in our DFT code, in which at least one calculation stopped for want of memory: 29 s on 16 vCPUs (AMD EPYC).", "LAK Fermi sheets at 295 K, with their orbits in a magnetic field, in our DFT code (2 atoms): 57 s on 16 vCPUs (Intel Xeon).", "HSE06 Fermi sheets at 295 K, with their orbits in a magnetic field, in our DFT code, in which at least one calculation stopped for want of memory: 65 s on 16 vCPUs (Intel Xeon).", "HSE06 Fermi sheets at 295 K, with their orbits in a magnetic field, in our DFT code (2 atoms): 36 s on 16 vCPUs (Intel Xeon).", "r²SCAN phonons and their Hall coefficient, in our DFT code (2 atoms): 606 s on 32 vCPUs (Intel Xeon).", "PBEsol relaxation of the crystal, with a search for lower electronic states, in our DFT code (2 atoms): 29 s on 32 vCPUs (Intel Xeon).", "PBEsol phonons and their Hall coefficient, in our DFT code (2 atoms): 192 s on 32 vCPUs (AMD EPYC).", "RPBE relaxation of the crystal, with a search for lower electronic states, in our DFT code (2 atoms): 64 s on 32 vCPUs (Intel Xeon).", "RPBE phonons and their Hall coefficient, in our DFT code (2 atoms): 263 s on 32 vCPUs (Intel Xeon).", "r²SCAN Fermi sheets at 295 K, for the sum over their triangles, in our DFT code (2 atoms): 22 s on 16 vCPUs (Intel Xeon).", "PBEsol Fermi sheets at 295 K, for the sum over their triangles, in our DFT code (2 atoms): 14 s on 16 vCPUs (AMD EPYC).", "LAK Fermi sheets at 295 K, for the sum over their triangles, in our DFT code, 2 runs (2 atoms): 40 to 311 s each on 16 vCPUs (AMD EPYC, Intel Xeon).", "HSE06 Fermi sheets at 295 K, for the sum over their triangles, in our DFT code (2 atoms): 14 s on 16 vCPUs (AMD EPYC)."]}